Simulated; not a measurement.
{"formula": "EuOCl", "space_group": "P4/nmm", "property": "Bader charges", "method": {"name": "r²SCAN, with Bader's analysis of the density", "program": "our DFT code", "known_error": "In our tests on over 100 crystals, our DFT code's and VASP's mean charges of an element differed by 0.01 e in the median, and by about 0.3 e at most, in perchlorates, where our DFT code's match a calculation with all the electrons."}, "notes": ["A Bader charge is not an oxidation state: in a salt it's usually smaller, and in an alloy it also counts how the atoms share the space.", "Our own script averages the atoms' charges, and gives any maximum of the density on a bond between two like atoms of a non-metal or metalloid to those atoms.", "Electrons between the atoms, as in an electride, count as an atom's unless the density has a maximum there.", "The remaining notes are on the crystal's structure and ground state.", "r²SCAN can make the volume of a compound of divalent Eu 5% too small. It also binds trivalent Eu too weakly, by about 0.6 eV for each Eu atom beyond its usual error, in our test against measurement.", "r²SCAN can choose the wrong magnetic order in a metal."], "caution": "The crystal's structure or ground state is in some doubt; see the notes after the results.", "structure": {"origin_choice": 2, "cell": {"a": 3.929, "c": 6.919}, "sites": [["Eu", "2c", 0.25, 0.25, 0.1734], ["O", "2a", 0.75, 0.25, 0], ["Cl", "2c", 0.25, 0.25, 0.6329]], "relaxed_in": "r²SCAN", "starting_structure": "a measured one from the Crystallography Open Database"}, "values": {"mean_charges_e": {"Eu": 2.05, "O": -1.27, "Cl": -0.78}, "mean_basin_volumes_Å3": {"Eu": 15.7, "O": 12.2, "Cl": 25.5}}, "ground_state": {"method": "r²SCAN", "program": "our DFT code", "energy_above_hull_meV_per_atom": 0, "magnetic_order": "ferromagnetic", "kind_of_order_is_decided_in_this_method": false}, "notes_on_the_results": {"notes": ["The remaining notes are on the crystal's structure and ground state.", "Its Eu has a moment of about 6 μB, which marks it as trivalent, or nearly so. The real trivalent ion has no moment in its ground state, since its orbital moment, which is left out here, cancels its spin. r²SCAN also puts its one empty majority-spin 4f level at or just above the Fermi level, which closes any real gap or makes it far too narrow.", "The magnetic order is undecided, since the lowest states are too close to rank with confidence.", "r²SCAN puts europium's filled 4f states too high, which often closes a gap, and then makes its magnetic order unreliable. In that functional the crystal's electrons nearly fill whole bands, so the real one may well be a semiconductor."]}, "run_times": {"this_property": ["Our DFT code, r²SCAN single point with Bader charges (6 atoms, 800 k-points, spin-polarised): 41 s on 4 vCPUs (AMD EPYC)."]}}